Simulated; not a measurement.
{"formula": "Ag2CdSiTe2Se2", "space_group": "C2", "property": "spin–orbit splittings at the band edges", "method": {"name": "r²SCAN with spin–orbit coupling", "program": "dft", "known_error": "In our tests on 11 semiconductors with no atom heavier than tellurium, r²SCAN's split-off energies were typically 5% under the measured ones (in Carrier and Wei, arXiv:cond-mat/0403409), while its gaps are usually too narrow, and its spin splittings have had only one test against measurement (Sakano et al., arXiv:1205.3005)."}, "notes": ["The bands, and so the gap, were made self-consistent with spin–orbit coupling, with no atom moved.", "Coordinates of k are in the reciprocal axes of the conventional cell.", "The remaining notes are on the crystal's structure and ground state.", "r²SCAN+rVV10 puts Cu's and Ag's filled d levels too high, so such a compound's gap is typically 0.6 to 1.1 eV too narrow, and can close.", "With spin–orbit coupling a gap in r²SCAN+rVV10 is usually too narrow, so it needn't be nearer the real one than the gap without."], "values": {"r²SCAN_gap_without_the_coupling_eV": 0.84, "r²SCAN_gap_with_the_coupling_eV": 0.73, "valence_top_at": "near k = (0.02, 0, 0.01)", "conduction_bottom_at": "near k = (0.01, 0, 0)", "valence_spin_splitting_meV": 12, "valence_spin_splitting_coefficient_α_eV_Å": 0.52, "conduction_spin_splitting_meV": 4, "conduction_spin_splitting_coefficient_α_eV_Å": 0.35}, "structure": {"cell": {"a": 13.541, "b": 6.044, "c": 6.004, "beta": 114.75}, "sites": [["Ag", "4c", 0.2487, 0, 0.2842], ["Cd", "2a", 0, 0.533, 0], ["Si", "2b", 0, 0.051, 0.5], ["Te", "4c", 0.1277, 0.8039, 0.8387], ["Se", "4c", 0.1102, 0.253, 0.3738]], "relaxed_in": "r²SCAN+rVV10", "starting_structure": "a calculated one from the Open Quantum Materials Database"}, "ground_state": {"method": "r²SCAN+rVV10", "program": "dft", "energy_above_hull_meV_per_atom": 60, "magnetic_order": "none"}, "notes_on_the_results": {"notes": ["Without the coupling, neither edge is a threefold level that lies clear of the other bands, so no split-off energy is given.", "Spins at the valence edge: the band's two branches lie 12 meV apart. The edge lies 0.013 Å⁻¹ from Γ, where time reversal makes them meet, and 2.6 meV higher than the band there. Near Γ they part by 2αk, with a linear coefficient α of 0.52 eV Å along [1 0 3], 0.15 along [0 1 0], and next to nothing at right angles to both. The spins keep mostly to one axis, along [2 0 −1]. Their component along it makes up 100% of their squared length, with each direction of k weighted by its splitting squared. By the same measure, Rashba's pattern makes up 49%. But the spin–orbit field that splits the branches keeps less to one axis than the spins do, since they follow it more fully along some axes than along others. The field's share, which is the largest α² over the sum of α² along α's three principal axes, is 92%, and counts as the overall share.", "Spins at the conduction edge: the band's two branches lie 3.7 meV apart. The edge lies 0.005 Å⁻¹ from Γ, where time reversal makes them meet, and under 1 meV lower than the band there. Near Γ they part by 2αk, with a linear coefficient α of 0.35 eV Å across [0 1 0] and 0.06 along it. The spins circle round the point at right angles to k, in Rashba's pattern. Their component along any one axis makes up at most 54% of their squared length, with each direction of k weighted by its splitting squared. By the same measure, Rashba's pattern makes up 97%."]}, "run_times": {"this_property": ["r²SCAN single point, 2 runs (8 atoms): 10 s (48 k-points) and 22 s (200 k-points) on 4 vCPUs.", "r²SCAN single point with band energies, 3 runs (8 atoms, 96 k-points): from 16 s (bands at 17 k-points) to 44 s (bands at 180 k-points) on 4 vCPUs, summing to 96 s.", "r²SCAN+SOC single point with band energies (8 atoms, 75 k-points, with a search for the band edges over many further k-points): 41 s on 16 vCPUs (AMD EPYC).", "Together these used 19 vCPU-minutes."]}}